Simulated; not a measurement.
{"material": "amorphous SiO₂/largely crystalline HfO₂ with an oxide layer of 50% Ra and 50% Yb", "family": "dipole layers between amorphous silica and largely crystalline hafnia", "design": {"dopant": "Yb", "codopant": "Ra", "share": 50}, "added_cations_1e14_per_cm2": {"Ra": 3.63, "Yb": 3.63}, "method": "Learned potentials made this structure. NEP89 quenched the two films, and PET-MAD relaxed them, and then, with every mass set to 25 u, melted the middle of the stack at 5000 K, held it at 3200 K for 4.5 ps, cooled it to 1400 K in 9 ps and then to 100 K, and relaxed it. r²SCAN in VASP at 420 eV (PAW, Γ point, dipole correction) then relaxed it for up to 12 steps, towards 0.12 eV/Å. Atoms tagged 0 stayed where the potentials put them, and those tagged 2 moved as one body. A threshold shift is the vacuum step of a blank, which is the same stack with a layer of HfO₂, less this stack's. The learned potential is poor for open 4f shells, so it melted Lu in place of Yb, and only the DFT relaxation tells the two apart. There Yb is trivalent, with its 4f electrons held in the core, so their levels are left out of the gap. Our DFT code has no PAW file of Eu, Gd or Yb with 4f in the core, so VASP calculated these cells. The undoped ones are our DFT code's.", "check_against_measurements": "This method missed its check: for six elements, differences between mean shifts were 0.32 V off, where 0.25 was allowed and predicting no change gives 0.44. That supports a large change's direction, and not its size. The other quantities are unchecked. No measured shift was compared for Ra. No measured shift was compared for Yb.", "limits": "There is no silicon channel, gate metal or fixed charge, and the layer was put at the interface by hand. The potentials have no explicit long-range electrostatics. PET-MAD's energies favour large dipoles more than r²SCAN's do, so it probably exaggerates differences between layers. The slab's free faces can set its gap. The melt's height is fixed by an assumed volume for each oxide, which the added thickness mostly repeats.", "note": "This is one small glass. Its step scatters from glass to glass by 0.6 to 1.2 V, depending on the layer, so only the mean of many is a prediction. A state's shares are of its weight inside VASP's PAW spheres, and another division would give other shares.", "zero_of_the_shifts": "The blank only adds HfO₂ to HfO₂, which should shift nothing, yet its vacuum step lies 0.26 ± 0.05 V from that of the stack with no layer, for an unknown cause. So the zero of these shifts is unsure by about that much, and those from the blank were mostly more negative than the measured ones.", "threshold_shift_of_all_cells_V": {"mean": -0.791, "standard_error": 0.085, "cells": 128, "mean_from_the_stack_with_no_layer": -0.526}, "r2SCAN": {"vacuum_step_hafnia_less_silica_eV": -0.592, "slab_gap_eV": 3.656, "highest_filled_state_shares": {"O": 0.89, "Si": 0.0, "Hf": 0.06, "Yb": 0.0, "Ra": 0.05}, "lowest_empty_state_shares": {"O": 0.3, "Si": 0.01, "Hf": 0.28, "Yb": 0.18, "Ra": 0.22}, "threshold_shift_V": -0.83, "largest_force_left_eV_per_angstrom": 0.197, "dopants": {"Ra": {"effective_coordination_number": 5.67, "oxygen_bond_angstrom": 2.796, "share_of_its_oxygens_on_Si": 0.05, "share_of_its_oxygens_on_Hf": 0.91}, "Yb": {"effective_coordination_number": 4.3, "oxygen_bond_angstrom": 2.155, "share_of_its_oxygens_on_Si": 0.57, "share_of_its_oxygens_on_Hf": 0.43}}, "Si_O_Si_bridges": 43, "oxygens_on_one_Si": 10, "O_O_bonds": 0}, "structure_from_the_learned_potentials": {"cell_angstrom": [10.5, 10.5, 30.0], "elements": "O O Si O O O O O O Si Si O Si Si Si O O O Si O O O Si O O O Si Si O O Si O O O Si O Si O O Si O O O O O Si O Si O Si Si O O Si Si Si O O O O O Si O O O O Si Si O O O O Hf Hf O Hf O O Hf O Hf O O Hf Hf O Hf O Hf O O O O O O Hf O O O O O Hf O Hf O O Hf Hf O O Hf O O O O O O O O O Hf O O O O Hf O O Hf Hf Hf O O Hf O Hf Hf O O O O O Hf O Yb O Yb Ra O O O O Ra O O O O Ra Ra O Yb Yb", "tags": "100001000111110101000100000111101001000111011101100111001001000100101010111212121111222121222211111122111121212122212122121122121111222222221122111111111111111111", "positions_angstrom": [[5.308, 4.547, 10.332], [2.27, 1.735, 8.55], [4.449, 5.534, 6.353], [8.019, 7.15, 5.36], [8.524, 3.012, 6.585], [9.776, 5.63, 10.378], [5.318, 6.712, 5.612], [0.569, 9.319, 8.8], [6.514, 10.289, 7.85], [2.835, 0.734, 9.692], [2.559, 9.761, 12.095], [5.797, 8.721, 9.914], [10.112, 3.623, 12.964], [6.78, 0.401, 12.834], [6.81, 8.898, 8.668], [7.461, 3.747, 15.098], [5.598, 1.404, 5.987], [8.328, 9.038, 9.295], [6.651, 0.181, 6.252], [6.735, 7.722, 7.558], [9.37, 0.597, 8.004], [9.746, 0.019, 15.283], [8.494, 4.187, 7.697], [1.124, 5.967, 8.476], [9.398, 8.479, 7.051], [2.342, 7.92, 7.329], [1.857, 1.486, 6.963], [10.105, 4.021, 10.177], [4.176, 1.238, 10.452], [1.333, 9.199, 12.96], [8.37, 5.111, 14.874], [7.057, 4.287, 8.398], [3.411, 5.364, 11.982], [2.818, 5.676, 6.259], [5.484, 4.293, 8.742], [1.095, 4.355, 12.93], [4.62, 2.615, 6.485], [8.17, 0.663, 5.816], [8.886, 5.684, 7.281], [5.255, 8.413, 11.389], [1.87, 0.252, 10.952], [5.574, 6.868, 11.768], [1.88, 10.378, 6.731], [3.672, 8.7, 11.544], [8.214, 0.426, 12.19], [0.917, 5.905, 10.061], [4.791, 5.529, 7.948], [2.708, 4.185, 12.843], [6.109, 9.33, 12.523], [1.972, 9.331, 7.964], [1.638, 6.504, 7.009], [9.643, 3.168, 11.467], [5.723, 1.595, 12.495], [5.034, 5.314, 11.738], [9.27, 1.555, 6.681], [6.573, 7.714, 5.938], [1.366, 7.014, 11.082], [0.367, 1.914, 6.404], [4.869, 4.063, 5.753], [3.504, 0.309, 12.938], [4.868, 2.918, 8.087], [9.285, 6.987, 6.399], [3.149, 9.836, 8.956], [3.29, 4.242, 14.35], [9.59, 3.572, 8.725], [6.321, 9.27, 5.466], [4.166, 1.507, 12.052], [9.541, 9.507, 8.307], [10.018, 2.312, 13.863], [3.066, 2.214, 6.165], [1.234, 4.262, 10.264], [0.346, 6.641, 6.008], [4.806, 4.582, 20.427], [8.443, 4.553, 20.482], [0.977, 8.319, 19.382], [3.18, 0.69, 23.102], [6.714, 5.494, 20.916], [8.43, 9.781, 22.624], [2.736, 7.021, 19.146], [6.678, 7.376, 24.637], [6.915, 1.541, 19.148], [6.524, 0.627, 20.902], [10.118, 5.565, 21.061], [5.83, 0.36, 16.337], [10.179, 5.937, 23.114], [3.176, 4.563, 24.587], [8.433, 3.272, 24.21], [10.408, 0.449, 20.919], [4.931, 8.524, 24.208], [7.166, 1.561, 17.036], [1.431, 7.053, 22.821], [4.928, 1.808, 22.817], [4.93, 7.055, 22.819], [3.177, 9.814, 24.57], [6.269, 8.424, 19.784], [5.047, 9.778, 20.389], [6.264, 8.92, 16.066], [4.838, 5.113, 16.09], [3.278, 0.529, 20.951], [1.245, 5.657, 18.904], [10.178, 7.375, 24.637], [3.18, 5.936, 23.114], [1.304, 0.477, 18.653], [1.482, 4.545, 20.596], [1.636, 6.779, 14.669], [8.564, 0.235, 18.773], [6.679, 5.94, 23.111], [10.061, 1.456, 19.156], [10.183, 2.123, 24.63], [3.236, 2.78, 12.278], [8.43, 8.527, 24.209], [9.464, 5.251, 16.051], [8.435, 4.532, 22.631], [1.434, 1.807, 22.812], [1.425, 9.779, 22.623], [3.134, 3.433, 20.301], [6.682, 9.819, 24.58], [3.389, 8.67, 20.05], [4.935, 9.78, 22.625], [10.184, 4.565, 24.588], [1.68, 9.932, 20.408], [3.18, 2.12, 24.637], [5.793, 3.221, 19.333], [3.035, 5.923, 21.006], [4.925, 4.529, 22.631], [4.929, 3.272, 24.212], [8.765, 5.292, 18.678], [6.68, 4.566, 24.582], [2.805, 5.723, 15.836], [5.363, 3.753, 14.805], [10.405, 4.498, 17.687], [5.238, 0.332, 18.39], [8.428, 7.056, 22.82], [10.182, 0.688, 23.104], [6.68, 2.126, 24.633], [1.43, 8.523, 24.208], [6.68, 0.69, 23.105], [3.182, 7.373, 24.64], [10.179, 9.817, 24.579], [8.431, 1.807, 22.817], [9.31, 8.368, 13.533], [0.411, 3.31, 19.47], [1.432, 3.272, 24.21], [1.43, 4.528, 22.629], [7.326, 8.394, 14.281], [6.959, 0.355, 14.46], [0.441, 7.071, 12.984], [0.731, 8.869, 16.65], [9.249, 4.94, 13.472], [4.798, 1.941, 15.56], [8.448, 2.623, 19.965], [9.96, 2.542, 17.277], [8.768, 8.525, 20.341], [2.908, 7.275, 17.156], [1.693, 4.388, 16.682], [4.405, 5.791, 18.913], [5.677, 4.509, 12.968], [6.439, 6.688, 17.625], [3.178, 2.351, 17.959], [7.404, 6.391, 14.82], [9.993, 10.438, 13.233], [8.821, 1.847, 15.659]]}, "structure_after_r2SCAN": {"cell_angstrom": [10.5, 10.5, 30.0], "elements": "O O Si O O O O O O Si Si O Si Si Si O O O Si O O O Si O O O Si Si O O Si O O O Si O Si O O Si O O O O O Si O Si O Si Si O O Si Si Si O O O O O Si O O O O Si Si O O O O Hf Hf O Hf O O Hf O Hf O O Hf Hf O Hf O Hf O O O O O O Hf O O O O O Hf O Hf O O Hf Hf O O Hf O O O O O O O O O Hf O O O O Hf O O Hf Hf Hf O O Hf O Hf Hf O O O O O Hf O Yb O Yb Ra O O O O Ra O O O O Ra Ra O Yb Yb", "tags": "100001000111110101000100000111101001000111011101100111001001000100101010111212121111222121222211111122111121212122212122121122121111222222221122111111111111111111", "positions_angstrom": [[5.313, 4.518, 10.329], [2.27, 1.735, 8.55], [4.449, 5.534, 6.353], [8.019, 7.15, 5.36], [8.524, 3.012, 6.585], [9.78, 5.616, 10.357], [5.318, 6.712, 5.612], [0.569, 9.319, 8.8], [6.514, 10.289, 7.85], [2.873, 0.74, 9.7], [2.654, 9.757, 12.112], [5.816, 8.689, 9.911], [10.237, 3.556, 12.957], [6.908, 0.299, 12.847], [6.81, 8.898, 8.668], [7.548, 3.601, 15.015], [5.598, 1.404, 5.987], [8.33, 9.037, 9.285], [6.651, 0.181, 6.252], [6.735, 7.722, 7.558], [9.37, 0.597, 8.004], [9.935, 0.034, 15.365], [8.494, 4.187, 7.697], [1.124, 5.967, 8.476], [9.398, 8.479, 7.051], [2.342, 7.92, 7.329], [1.857, 1.486, 6.963], [10.126, 4.009, 10.175], [4.25, 1.2, 10.424], [1.459, 9.18, 13.006], [8.551, 4.91, 14.934], [7.057, 4.287, 8.398], [3.492, 5.346, 12.05], [2.818, 5.676, 6.259], [5.484, 4.293, 8.742], [1.225, 4.252, 12.927], [4.62, 2.615, 6.485], [8.17, 0.663, 5.816], [8.886, 5.684, 7.281], [5.33, 8.364, 11.409], [1.938, 0.251, 10.977], [5.648, 6.816, 11.768], [1.88, 10.378, 6.731], [3.75, 8.676, 11.57], [8.343, 0.328, 12.198], [0.918, 5.906, 10.071], [4.791, 5.529, 7.948], [2.835, 4.122, 12.889], [6.212, 9.244, 12.524], [1.972, 9.331, 7.964], [1.638, 6.504, 7.009], [9.712, 3.142, 11.463], [5.86, 1.501, 12.47], [5.108, 5.264, 11.768], [9.27, 1.555, 6.681], [6.573, 7.714, 5.938], [1.385, 6.993, 11.104], [0.367, 1.914, 6.404], [4.869, 4.063, 5.753], [3.606, 0.306, 12.934], [4.868, 2.918, 8.087], [9.285, 6.987, 6.399], [3.149, 9.836, 8.956], [3.42, 4.118, 14.389], [9.59, 3.572, 8.725], [6.321, 9.27, 5.466], [4.303, 1.476, 12.03], [9.541, 9.507, 8.307], [10.155, 2.233, 13.84], [3.066, 2.214, 6.165], [1.254, 4.264, 10.238], [0.346, 6.641, 6.008], [5.121, 4.445, 20.492], [8.768, 4.43, 20.556], [1.281, 8.16, 19.473], [3.506, 0.509, 23.178], [7.039, 5.347, 20.99], [8.755, 9.601, 22.699], [3.02, 6.874, 19.219], [7.004, 7.196, 24.713], [7.224, 1.396, 19.236], [6.828, 0.477, 20.975], [10.439, 5.408, 21.154], [6.156, 0.273, 16.42], [10.505, 5.757, 23.189], [3.501, 4.383, 24.663], [8.759, 3.092, 24.286], [10.727, 0.284, 21.032], [5.257, 8.344, 24.284], [7.498, 1.461, 17.101], [1.757, 6.873, 22.897], [5.254, 1.628, 22.893], [5.256, 6.875, 22.895], [3.503, 9.633, 24.646], [6.517, 8.271, 19.865], [5.344, 9.639, 20.458], [6.601, 8.829, 16.179], [5.037, 5.043, 16.062], [3.578, 0.364, 21.051], [1.574, 5.476, 18.999], [10.504, 7.195, 24.712], [3.506, 5.756, 23.19], [1.605, 0.319, 18.773], [1.812, 4.4, 20.687], [1.823, 6.685, 14.736], [8.87, 0.109, 18.869], [7.004, 5.759, 23.186], [10.369, 1.294, 19.3], [10.509, 1.942, 24.706], [3.393, 2.766, 12.231], [8.756, 8.347, 24.284], [9.648, 4.625, 16.096], [8.76, 4.351, 22.706], [1.76, 1.627, 22.887], [1.751, 9.598, 22.699], [3.462, 3.312, 20.42], [7.008, 9.639, 24.656], [3.689, 8.53, 20.114], [5.261, 9.6, 22.7], [10.51, 4.385, 24.664], [1.993, 9.762, 20.493], [3.505, 1.939, 24.713], [6.095, 3.074, 19.42], [3.34, 5.793, 21.095], [5.251, 4.349, 22.707], [5.255, 3.092, 24.288], [9.127, 5.191, 18.765], [7.006, 4.386, 24.658], [3.029, 5.64, 15.902], [5.484, 3.636, 14.821], [10.732, 4.287, 17.816], [5.559, 0.218, 18.461], [8.754, 6.876, 22.895], [10.507, 0.508, 23.18], [7.005, 1.945, 24.709], [1.756, 8.342, 24.284], [7.005, 0.51, 23.181], [3.508, 7.193, 24.715], [10.505, 9.637, 24.654], [8.757, 1.627, 22.893], [9.455, 8.327, 13.619], [0.718, 3.158, 19.597], [1.758, 3.091, 24.285], [1.756, 4.347, 22.704], [7.479, 8.279, 14.343], [7.074, 0.2, 14.46], [0.618, 7.089, 13.092], [0.974, 8.883, 16.782], [9.385, 4.865, 13.495], [5.058, 1.838, 15.676], [8.745, 2.509, 20.025], [10.356, 2.326, 17.432], [9.053, 8.328, 20.414], [3.124, 7.156, 17.232], [1.964, 4.297, 16.764], [4.666, 5.616, 18.979], [5.778, 4.453, 12.977], [6.719, 6.545, 17.747], [3.47, 2.215, 18.095], [7.781, 6.316, 15.041], [10.094, 10.409, 13.326], [9.146, 1.916, 15.798]]}, "run_times": ["melt and quench of 2 cells with the learned potential PET-MAD, 64 runs (162 atoms): 2,057 to 6,083 s each on 4 vCPUs (AMD EPYC, Intel Xeon).", "r²SCAN relaxation in VASP, 128 runs (162 atoms): 1,213 to 7,098 s each on 16 vCPUs (AMD EPYC, Intel Xeon).", "HSE06 single point in VASP, 4 runs (162 atoms): 1,849 to 2,240 s each on 16 vCPUs (AMD EPYC, Intel Xeon)."]}